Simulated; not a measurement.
{"formula": "BaAg3Si", "space_group": "P4/nmm", "property": "relaxed structure and formation energy", "method": {"name": "r²SCAN", "program": "dft", "known_error": "On alloys and other crystals with few anions or none in our tests, it missed measured formation enthalpies by 0.05 eV per atom and volumes by 1.5% on average. Its competing phases and elements may have used any of our builds. Put on one zero, their energies agreed within 0.13 meV per atom in nine of ten, but about one magnetic run in fifty ended in another state."}, "notes": ["A learned potential took the relaxation's first steps, and DFT finished it. No distortion of lower symmetry was looked for, except any that an order of spins or orbitals brings, so the crystal may be unstable against one.", "The hull is built from a list of measured and predicted phases of these elements, in the same method. Most of those were relaxed by a learned potential and then loosely by DFT, which in a few left the potential's cell as it was.", "In our tests the cohesive energies of 22 transition metals missed by 0.4 eV per atom on average, and a compound carries its elements' errors in proportion.", "The states at the Fermi level are averaged over about 0.1 eV.", "A label such as Ag1 counts that element's sites, in the structure's order.", "The formation energy is relative to bcc Ba, fcc Ag and diamond Si.", "Our list of phases has no other structure of this formula, so none was compared."], "values": {"formation_energy_eV_per_atom": -0.235, "energy_above_hull_meV_per_atom": 39, "cohesive_energy_eV_per_atom": 3.3, "band_gap_eV": 0.0, "states_at_fermi_level_per_eV_per_atom": 0.43, "unenhanced_sommerfeld_coefficient_mJ_per_K2_per_mol_of_atoms": 1.01, "density_g_per_cm3": 7.01, "volume_Å3_per_atom": 23.16, "magnetic_order": "none", "dimensions_of_bonding": 3, "is_polar": false, "nearest_neighbours_Å": {"Ag–Si": 2.58, "Ba–Ag": 3.38}, "neighbours": {"Ba": "12 Ag (4 at 3.38 and 8 at 3.61 Å) and 4 Si at 3.58 Å", "Ag1": "2 Si at 2.63 and 2.98 Å, 4 Ag at 2.87 Å and 4 Ba at 3.38 Å", "Ag2": "2 Si at 2.58 Å (180° apart), 6 Ag (2 at 2.87 and 4 at 3.21 Å) and 4 Ba at 3.61 Å", "Si": "6 Ag (4 at 2.58, 1 at 2.63 and 1 at 2.98 Å) and 4 Ba at 3.58 Å"}, "lowest_mixture_of_other_formulas": [{"formula": "Ba2AgSi3", "space_group": "Fddd", "share_of_atoms": 0.4, "formation_energy_eV_per_atom": -0.518, "structure_is_from": "the Materials Project"}, {"formula": "BaAg13", "space_group": "Fm-3c", "share_of_atoms": 0.35, "formation_energy_eV_per_atom": -0.075, "structure_is_by_analogy": true}, {"formula": "BaAg5", "space_group": "P6/mmm", "share_of_atoms": 0.25, "formation_energy_eV_per_atom": -0.164, "structure_is_from": "the Materials Project"}], "energy_above_that_mixture_meV_per_atom": 39}, "structure": {"origin_choice": 2, "cell": {"a": 6.427, "c": 5.608}, "sites": [["Ba", "2a", 0.75, 0.25, 0], ["Ag", "2c", 0.25, 0.25, 0.1884], ["Ag", "4e", 0, 0, 0.5], ["Si", "2c", 0.25, 0.25, 0.719]], "relaxed_in": "r²SCAN", "before_relaxation": {"source": "a calculated one from the Open Quantum Materials Database", "space_group": "P4/nmm", "origin_choice": 2, "cell": {"a": 6.552, "c": 5.467}, "sites": [["Ba", "2a", 0.75, 0.25, 0], ["Ag", "2c", 0.25, 0.25, 0.1847], ["Ag", "4e", 0, 0, 0.5], ["Si", "2c", 0.25, 0.25, 0.7132]]}}, "notes_on_the_results": {"notes": ["The relaxed crystal is itself among the listed phases, one from OQMD.", "No lower state came from starting with parallel spins."]}, "run_times": {"relaxation_and_ground_state": ["The learned potential PET-MAD, first guess at the structure, which DFT may not use (10 atoms): 13 s on 4 vCPUs (AMD EPYC).", "r²SCAN single point, 5 runs (10 atoms): from 8 s (128 k-points, light settings) to 17 s (384 k-points) on 4 vCPUs (AMD EPYC), summing to 62 s.", "r²SCAN relaxation (10 atoms, 160 k-points, 5 steps): 26 s on 4 vCPUs (AMD EPYC).", "r²SCAN relaxation (10 atoms, 384 k-points, 7 steps): 18 s on 16 vCPUs (AMD EPYC).", "r²SCAN single point with band energies (10 atoms, 180 k-points, bands at 100 k-points): 13 s on 16 vCPUs (AMD EPYC).", "Together these used 15 vCPU-minutes."]}}